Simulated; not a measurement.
{"material": "amorphous Si₅₀Al₄₀Ti₁₀ oxide", "nominal_atomic_percent": {"Al": 14.29, "O": 64.29, "Si": 17.86, "Ti": 3.57}, "how_its_cells_were_made": "The learned potential PET-MAD-S 1.6 cooled 6 melts of about 98 atoms (starting temperature 3800 to 4500 K) at 84 to 99 K/ps, with its pressure corrected to DFT's, to 45% of their starting temperature, and then to 300 K in a few ps. VASP, in r²SCAN+rVV10 without spin, then relaxed each glass's atoms and volume at 0 K. Springs kept the hot anions from pairing. So fast a quench leaves more disorder than a real glass has, and the composition may really crystallise or unmix.", "cells": 6, "density": {"method": "The volume that VASP's r²SCAN+rVV10 gave after the learned potential's quench.", "known_error": "It was 4% from the measured density (root mean square) in 45 oxide glasses and dense films.", "g_per_cm3": 2.73}, "thermal_conductivity": {"method": "Calculated by the harmonic theory of Allen and Feldman, in r²SCAN+rVV10 without spin, by our plane-wave PAW DFT code. That relaxed each cell's atoms again at its volume, to 0.003 eV/Å, and found its force constants by perturbation theory, at 500 eV and Γ. They were interpolated to 4×4×4 wavevectors, with the long-ranged forces of the Born charges. A mode's diffusivity sums its couplings to the others by the heat flux, and we gave that sum's delta function a Gaussian's standard deviation of 1.5 meV, which is four spacings of the lower half of the modes. The modes have Bose–Einstein statistics, and the structure is frozen at every temperature. Anharmonicity, the long free paths of sound waves, any electrons' heat and a film's interfaces are left out.", "known_error": "It usually reads low, and it failed its check on films. For about 55 bulk oxide glasses at room temperature, it gave a median 0.8 of the measured value, and 0.65 to 1.1 for eight in ten. About a quarter of those were measured as diffusivities, which we multiplied by our own heat capacities. For 19 oxide and nitride films the median was 0.8 too, but that range was 0.5 to 1.6, and it predicted the changes between one laboratory's films no better than assuming none. In–Zn and In–Ga–Zn oxides read 0.45 to 0.75, and no oxide of Hf or Zr could be checked. Other temperatures are nearly unchecked, and the cold values can be much lower still, as Si₃N₄'s was at 100 K.", "numerical_tests": "In tests on three to fourteen oxide cells each, other k-points, a higher cutoff or HSE06 moved the value at 300 K by under 2%. Twice the atoms moved Al₂O₃'s by 2%, and SiO₂'s by −1 ± 8%. VASP's force constants, with our own sum, agreed within 3% in two cells.", "cautions": ["Some of these results are doubtful; see the notes after them."], "at_300_k_w_per_m_k": 1.02, "its_standard_error_over_the_cells": 0.02, "by_cell_at_300_k_w_per_m_k": {"1": 1.04, "2": 1.03, "3": 1.04, "4": 1.06, "5": 1.02, "6": 0.95}, "thermal_diffusivity_at_300_k_mm2_per_s": 0.502, "by_temperature_w_per_m_k": {"100 K": 0.473, "150 K": 0.682, "200 K": 0.832, "250 K": 0.941, "300 K": 1.02, "400 K": 1.13, "500 K": 1.2, "600 K": 1.24}, "notes_on_the_results": {"cautions": ["In cell 5, some interpolated modes away from Γ are imaginary, and are left out."]}}, "minimum_thermal_conductivity": {"method": "Cahill and Pohl's formula, for comparison, with the speeds of sound from Voigt's averages of VASP's r²SCAN+rVV10 elastic constants. For those a learned potential proposed how the ions follow a strain.", "known_error": "For about 75 oxides and nitrides, the value at 300 K was a median 1.0 times the measured one, and 0.7 to 1.6 for eight in ten. Such cells' Young's moduli average about a fifth under the measured ones, so the speeds are probably a tenth low.", "longitudinal_and_transverse_speeds_km_per_s": [6.51, 3.76], "at_300_k_w_per_m_k": 1.2, "at_high_temperature_w_per_m_k": 1.4}, "thermodynamics": {"method": "Our harmonic sums over the same r²SCAN+rVV10 modes of our DFT code, at constant volume.", "known_error": "They weren't checked against measurements. They leave out anharmonicity, expansion, the glass transition and the configurational entropy.", "heat_capacity_j_per_g_k": {"100 K": 0.255, "150 K": 0.412, "200 K": 0.545, "250 K": 0.656, "300 K": 0.746, "400 K": 0.878, "500 K": 0.965, "600 K": 1.02}, "vibrational_entropy_at_300_k_j_per_k_and_mole_of_atoms": 14.3, "zero_point_energy_mev_per_atom": 96.6}, "vibrations": {"method": "Our sums over the same harmonic r²SCAN+rVV10 modes and Allen–Feldman diffusivities of our DFT code, with the cells pooled. A participation ratio is 1 where all atoms share a mode's energy equally.", "known_error": "They weren't checked against measurements. In four cells of various glasses, VASP's wavenumbers agreed within about 5 cm⁻¹ (root mean square). So small a cell describes the lowest band poorly, and overstates a localised mode's participation ratio.", "columns": ["per cent of the modes", "their mean diffusivity in mm²/s", "per cent of the conductivity at 300 K", "their mean participation ratio at Γ", "per cent of the infrared intensity at Γ, by the Born charges of every cell"], "by_wavenumber_per_cm": {"0 to 100": [4.7, 0.945, 14.0, 0.44, 0.2], "100 to 200": [12.4, 0.701, 26.6, 0.49, 0.9], "200 to 300": [13.7, 0.578, 22.5, 0.46, 3.1], "300 to 400": [13.4, 0.445, 15.2, 0.47, 6.5], "400 to 500": [11.4, 0.347, 8.7, 0.44, 10.7], "500 to 600": [8.2, 0.332, 5.0, 0.38, 7.4], "600 to 700": [7.0, 0.313, 3.3, 0.33, 8.7], "700 to 800": [7.2, 0.229, 2.0, 0.28, 9.9], "800 to 900": [5.4, 0.188, 1.0, 0.18, 13.8], "900 to 1000": [4.7, 0.143, 0.5, 0.12, 10.6], "1000 to 1100": [6.3, 0.182, 0.6, 0.14, 15.9], "1100 to 1200": [4.6, 0.237, 0.4, 0.12, 10.2], "1200 to 1300": [0.9, 0.207, 0.1, 0.07, 1.9]}}, "dielectric_response": {"method": "Perturbation theory in r²SCAN+rVV10 by our DFT code, on a shifted 2×2×2 mesh, with the ions' part from the harmonic modes at Γ. One soft mode can dominate that part in a cell, so these are medians over every cell.", "known_error": "These weren't themselves checked against measurements. In 356 oxide cells both constants were a median 2% above those of a method in VASP, whose static constant erred by about 25% against measured oxides. That one was 1.6 to 1.8 times too high for five of nine films with much La or Zr, and only 0.4 to 0.6 of the four highest measured constants, those of Nb₂O₅, SrTa₂O₆, LaLuO₃ and a bismuth borate.", "electronic_dielectric_constant": 2.65, "static_dielectric_constant": 6.41, "mean_born_charges_e": {"Al": 2.84, "O": -1.76, "Si": 3.26, "Ti": 3.87}}, "run_times": ["r²SCAN+rVV10 relaxation, perturbation theory with a field and Allen–Feldman sums in our DFT code, 6 runs (98 to 101 atoms): 373 to 509 s each on 16 vCPUs (AMD EPYC)."]}